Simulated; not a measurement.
{"reaction": "LaCl3(CO) → LaCl3 + CO", "what": "Loss of CO from carbonyltrichlorolanthanum as a neutral molecule, in the gas", "ligands": {"CO": "carbonyl"}, "about": "Each species is calculated as one uncharged molecule in vacuum, in its lowest form found, whatever its form in a real solid, liquid or vapour. Molecules are chosen to fill series, and some have never been made.", "series": ["Loss of CO from MCl3(CO) as a neutral molecule, in the gas", "Loss of L from LaCl3L as a neutral molecule, in the gas"], "method": {"program": "The DFT code, in Gaussian basis sets, with all electrons and scalar relativity (X2C).", "structures": "Shapes, conformers and spins were searched with the learned potential OrbMol-v2. The lowest few of each spin were then relaxed in PBE0-D3(BJ), which also gave the harmonic vibrations. That used x2c-TZVPPall on C and H, and the energies' basis on other atoms.", "energies": "Single points on those structures, each with a search for lower electronic states, in x2c-TZVPPall (quadruple zeta from K on) with added diffuse functions, and with no counterpoise correction. Open shells are unrestricted, and so is a singlet where that lowers it. Each species has the spin that is lowest in ωB97M-V, which is the main method. ωB97M(2) is a double hybrid.", "CCSD(T)": "On restricted Hartree–Fock orbitals, in x2c-TZVPPall, plus MP2's change on going to x2c-QZVPPall with added diffuse functions. Hf to Hg instead have cc-pwCVTZ-PP and cc-pwCVQZ-PP, with core potentials. The valence is correlated, with any shells just under it, and the rest is frozen. It isn't extrapolated to a complete basis.", "thermal_terms": "An ideal gas at 1 bar, of rigid rotors with PBE0-D3(BJ)'s unscaled harmonic vibrations. The entropy of modes under about 100 cm⁻¹ is damped by Grimme's formula. Only one conformer counts, so entropies and free energies of floppy molecules are rough. All the methods share these terms, and the spin–orbit shift.", "charges_and_bond_orders": "Intrinsic charges and spin populations come from the DFT code's own form of intrinsic atomic orbitals, and bond orders are Wiberg–Mayer indices in similar orbitals.", "spin_orbit_coupling": "Its shift is that of self-consistent two-component PBE0, in a triple-zeta basis with spin–orbit core potentials on heavy atoms. A light degenerate radical has its first-order lowering instead, and a free F, Cl or Br atom has its hydride's shift plus that lowering (an atom's from the DFT code's built-in PBE atom)."}, "check_against_measurements": "This reaction counts as unchecked, as the check had too few cases like it. On 25 measured binding enthalpies of neutral ligands (mostly CO on transition metals, and amines and ethers on group 13), ωB97M-V is off by a mean of 13 kJ/mol (12%), and misses the marks that were set beforehand.", "check_of_the_search": "Of 139 random reactions that were searched again, with 2.5 times the effort and other random starts, 0 of 263 species and 2 of 32 saddles came out over 4 kJ/mol lower. The largest fall in a barrier was 41 kJ/mol (13%). The reaction enthalpies moved by a mean of 0.1 kJ/mol (0.04%). That leaves out 1 whose repeat hadn't ended.", "products_less_reactants": {"enthalpy_at_298_K_kJ_per_mol": {"ωB97M-V": 42.8, "PBE0-D3(BJ)": 44.5, "r²SCAN-D4": 44.5, "ωB97M(2)": 46.4, "CCSD(T)": 44.7}, "agreement": "The 5 values agree on its sign. They span 4 kJ/mol, or 8% of ωB97M-V's.", "its_parts_kJ_per_mol": {"ωB97M-V electronic energy": 47.4, "spin–orbit shift": 0.0, "PBE0-D3(BJ) zero-point energy": -4.4, "heating to 298 K": -0.3}, "PBE0-D3(BJ)_entropy_at_298_K_J_per_mol_K": 132, "ωB97M-V_Gibbs_energy_at_1_bar_kJ_per_mol": {"298 K": 3, "500 K": -25, "700 K": -53}, "D3(BJ)_dispersion's_part_of_PBE0's_value_kJ_per_mol": 6.8}, "the_broken_bond_in_PBE0-D3(BJ)": {"ligand": "CO", "distances_Å": {"La–C": 2.813}, "bond_order": 0.36, "relaxed_force_constant_N_per_m": 33, "ligand's_intrinsic_charge_e": 0.16, "ligand's_Bader_charge_e": 0.03, "electronic_energy_to_part_the_unrelaxed_fragments_kJ_per_mol": 50, "their_relaxation_afterwards_kJ_per_mol": {"the rest": 0, "the ligand": 0}}, "ceilings_on_the_rate": {"method": "A rough ceiling, as no path was searched: the equilibrium constant, times the rate at which the two products would rejoin if every collision of hard spheres 5 Å across did so, and at most kT/h. A barrier to rejoining, a change of spin or the need to line up makes the real rate lower, perhaps by powers of ten. It's the forward rate alone, in the high-pressure limit, so a small molecule at a reactor's pressure can be far slower, and a surface far faster. The rates aren't checked against measurements, and an error of 10 kJ/mol changes one 8-fold at 300 °C. The methods share their entropies, whose error can be tenfold too, and isn't in the spread.", "200 °C": {"log10_of_the_rate_per_s": {"ωB97M-V": 12.2, "PBE0-D3(BJ)": 12.0, "r²SCAN-D4": 12.0, "ωB97M(2)": 11.8, "CCSD(T)": 12.0}, "spread_across_methods_in_powers_of_ten": 0.4, "in_ωB97M-V": {"set_by": "the products' parting", "ΔH_kJ_per_mol": 41, "log10_of_the_prefactor_of_exp(−ΔH/RT)_per_s": 16.7}}, "300 °C": {"log10_of_the_rate_per_s": {"ωB97M-V": 13.1, "PBE0-D3(BJ)": 12.9, "r²SCAN-D4": 12.9, "ωB97M(2)": 12.7, "CCSD(T)": 12.9}, "spread_across_methods_in_powers_of_ten": 0.3, "in_ωB97M-V": {"set_by": "the products' parting", "ΔH_kJ_per_mol": 40, "log10_of_the_prefactor_of_exp(−ΔH/RT)_per_s": 16.7}}, "400 °C": "In every method it's at the cap that kT/h sets, 10^13.1 per s, so the energies don't limit it."}, "species": [{"species": "LaCl3(CO)", "name": "carbonyltrichlorolanthanum", "formula": "CCl3LaO", "spin": "singlet", "starts_relaxed": {"by the learned potential": 32, "by DFT, until clearly higher": 4}, "in_PBE0-D3(BJ)": {"bonds_to_the_centre": [{"ligand": "Cl", "count": 3, "distances_Å": {"La–Cl": 2.585}, "bond_order": 0.98, "relaxed_force_constant_N_per_m": 155, "ligand's_intrinsic_charge_e": -0.41}, {"ligand": "CO", "count": 1, "distances_Å": {"La–C": 2.813}, "bond_order": 0.36, "relaxed_force_constant_N_per_m": 33, "ligand's_intrinsic_charge_e": 0.16}], "angles_degrees": {"C–La–Cl": [83], "Cl–La–Cl": [119]}, "centre's_charge_e": {"intrinsic": 1.07, "Bader": 2.08}, "dipole_moment_D": 0.97, "highest_filled_level_eV": -8.76, "orbital_gap_eV": 6.28, "zero_point_energy_kJ_per_mol": 24.4, "entropy_at_298_K_J_per_mol_K": 423, "strongest_harmonic_infrared_bands_[cm⁻¹,km/mol]": [[174, 8], [228, 3], [305, 1], [318, 268], [2295, 98]], "atoms_Å": "La 0.000 0.000 0.000; Cl 0.766 1.925 1.546; Cl 1.486 -0.635 -2.018; Cl -2.515 -0.594 -0.081; C -0.791 2.110 -1.684; O -1.106 2.946 -2.354"}}, {"species": "LaCl3", "name": "lanthanum trichloride", "formula": "Cl3La", "spin": "singlet", "starts_relaxed": {"by the learned potential": 16, "by DFT, until clearly higher": 3}, "in_PBE0-D3(BJ)": {"bonds_to_the_centre": [{"ligand": "Cl", "count": 3, "distances_Å": {"La–Cl": 2.573}, "bond_order": 1.01, "relaxed_force_constant_N_per_m": 160, "ligand's_intrinsic_charge_e": -0.4}], "angles_degrees": {"Cl–La–Cl": [119]}, "centre's_charge_e": {"intrinsic": 1.2, "Bader": 2.11}, "dipole_moment_D": 1.69, "highest_filled_level_eV": -8.9, "orbital_gap_eV": 6.33, "zero_point_energy_kJ_per_mol": 6.7, "entropy_at_298_K_J_per_mol_K": 358, "strongest_harmonic_infrared_bands_[cm⁻¹,km/mol]": [[311, 1], [326, 297]], "atoms_Å": "La 0.000 0.000 0.000; Cl 1.425 -1.490 -1.539; Cl 0.240 2.557 -0.159; Cl -1.061 -1.029 2.106"}}, {"species": "CO", "name": "carbon monoxide", "formula": "CO", "smiles": "[C-]#[O+]", "spin": "singlet"}], "run_times": ["search over shapes, conformers and spins, with the learned potential OrbMol-v2, 3 runs (2 to 6 atoms): 11 to 34 s each on 4 vCPUs (AMD EPYC, Intel Xeon).", "PBE0-D3(BJ) relaxations and vibrations, in the DFT code, 3 runs (2 to 6 atoms): 6 to 700 s each on 4 vCPUs (AMD EPYC).", "single points in four functionals, with PBE0's charges and bond orders, in the DFT code, 3 runs (2 to 6 atoms): 9 to 150 s each on 4 vCPUs (AMD EPYC, Intel Xeon).", "PBE0 single points without and with spin–orbit coupling, in the DFT code, 3 runs (2 to 6 atoms): 3 to 21 s each on 4 vCPUs (AMD EPYC, Intel Xeon).", "CCSD(T) in a triple-zeta basis, and MP2 in a quadruple-zeta one, in the DFT code (6 atoms): 71 s on 16 vCPUs (AMD EPYC).", "CCSD(T) in a triple-zeta basis, and MP2 in a quadruple-zeta one, in the DFT code (4 atoms): 38 s on 8 vCPUs (AMD EPYC).", "CCSD(T) in a triple-zeta basis, and MP2 in a quadruple-zeta one, in the DFT code (2 atoms): 3 s on 4 vCPUs (AMD EPYC).", "PBE0-D3(BJ) single points of the two unrelaxed fragments, in the DFT code (4 atoms): 16 s on 4 vCPUs (AMD EPYC)."]}